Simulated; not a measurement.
{"formula": "C6H12O14P2Zn", "space_group": "P-1", "property": "orbital make-up of the electronic states", "method": {"name": "r²SCAN+rVV10, with Löwdin's projections of the states", "program": "our DFT code", "known_error": "In our tests on 61 crystals, our DFT code and VASP agreed within 0.05 eV on a centre and 1 point on a share nine times in ten, but another choice of orbitals often changes a share by 10 to 60% of itself, and typically moves a centre by 0.1 eV, or by 0.3 for an early metal's d and 0.7 for a metal's p."}, "notes": ["Our DFT code projects the states on free atoms' orbitals, made orthogonal by Löwdin's method, and our own script averages over energy, so counts and shares are approximate.", "A shell's centre is the mean energy of the middle 80% of its filled states, over all its element's atoms, and its marks are the means around their 10% and 90% points. Its count includes its share of the bonds, so a formally empty shell has one too.", "In our tests against measurement (in arXiv:1505.05245 and arXiv:2007.11150), r²SCAN put the d states of Zn and Cd 1.6 to 3.2 eV too high.", "Energies are from the valence-band top, and states are counted down to −12 eV, or −17 for Zn 3d. A shell may have gaps between its marks, so its centre is a mean and needn't be a level. Weight in a distant band can pull a mark far out, and the centre too.", "The shares of the highest filled and the lowest empty state are means over any states that are degenerate with them. Those within 0.3 eV can differ, since a flatter band nearby can outweigh that state.", "The rest of the states lies in shells that aren't named, such as most elements' outer s, or in no orbital, as between the atoms. Most metals' empty p shells aren't projected on, so their neighbours' counts and shares take in part of that weight.", "The remaining notes are on the crystal's structure and ground state.", "The gap in r²SCAN+rVV10 is typically 20 to 30% too narrow, by our tests."], "caution": "Some of these results are doubtful; see the notes after them.", "structure": {"cell": {"a": 5.066, "b": 5.31, "c": 11.747, "alpha": 86.73, "beta": 88.59, "gamma": 86.29}, "sites": [["Zn", "1a", 0, 0, 0], ["H", "2i", 0.0571, 0.9942, 0.3998], ["H", "2i", 0.2112, 0.1564, 0.7982], ["H", "2i", 0.2983, 0.0616, 0.2826], ["H", "2i", 0.3796, 0.7568, 0.8346], ["H", "2i", 0.4385, 0.1254, 0.8879], ["H", "2i", 0.4499, 0.3049, 0.5545], ["C", "2i", -0.0174, 0.6423, 0.6751], ["C", "2i", 0.1328, 0.1252, 0.3355], ["C", "2i", 0.2102, 0.5696, 0.5992], ["P", "2i", 0.2674, 0.4942, 0.1348], ["O", "2i", 0.0861, 0.5485, 0.2485], ["O", "2i", 0.1603, 0.2888, 0.0732], ["O", "2i", 0.2801, 0.7552, 0.078], ["O", "2i", 0.281, 0.045, 0.8605], ["O", "2i", 0.2964, 0.3313, 0.6101], ["O", "2i", 0.3036, 0.7259, 0.5309], ["O", "2i", 0.4504, 0.5826, 0.8177]], "relaxed_in": "r²SCAN+rVV10", "starting_structure": "a measured one from the Crystallography Open Database"}, "values": {"filled_shells": {"Zn 3d": {"electrons_per_atom": 10.0, "centre_eV": -3.64, "lower_mark_eV": -5.3, "upper_mark_eV": -1.5}, "H 1s": {"electrons_per_atom": 0.5, "centre_eV": -6.72, "lower_mark_eV": -10.2, "upper_mark_eV": -3.5}, "C 2p": {"electrons_per_atom": 2.5, "centre_eV": -4.76, "lower_mark_eV": -9.6, "upper_mark_eV": -0.2}, "P 3p": {"electrons_per_atom": 1.1, "centre_eV": -5.77, "lower_mark_eV": -9.2, "upper_mark_eV": -2.3}, "O 2p": {"electrons_per_atom": 4.9, "centre_eV": -3.83, "lower_mark_eV": -8.2, "upper_mark_eV": -1.0}}, "shares_within_0.3_eV_of_the_valence_band_top_percent": {"C 2p": 60, "O 2p": 37, "the rest": 1}, "shares_within_0.3_eV_of_the_conduction_band_bottom_percent": {"C 2p": 68, "O 2p": 25, "H 1s": 1, "the rest": 6}, "shares_of_the_highest_filled_state_percent": {"C 2p": 61, "O 2p": 37, "the rest": 2}, "shares_of_the_lowest_empty_state_percent": {"C 2p": 68, "O 2p": 24, "H 1s": 1, "the rest": 7}}, "ground_state": {"method": "r²SCAN+rVV10", "program": "our DFT code", "energy_above_hull_meV_per_atom": 133, "magnetic_order": "none"}, "notes_on_the_results": {"notes": ["What a shell has below the lowest energy that is counted, as in the 2s bands of N, O and F, is left out, so its count can be short. That limit may run through a band here, so the marks and centres of H 1s may depend on it.", "The remaining notes are on the crystal's structure and ground state.", "Its volume ends 6% smaller than in the measured structure from which it began. The calculation leaves out thermal and zero-point expansion."]}, "run_times": {"this_property": ["Our DFT code, r²SCAN+rVV10 single point with density of states (35 atoms, 75 k-points, 605-point k-mesh for the density of states): 54 s on 16 vCPUs (AMD EPYC)."]}}